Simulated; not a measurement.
{"formula": "PtAs2", "space_group": "Pa-3", "property": "sound speeds, the Debye temperature, and rough estimates of the thermal conductivity", "method": {"name": "Christoffel's equation for sound, starting from the crystal as relaxed in AM05", "program": "VASP 6.6.1", "run_in": "AM05", "by_quantity": ["Debye temperature, longitudinal speed of sound, transverse speed of sound: AM05, from the elastic constants"], "in_general": "The elastic constants, from strained cells in the ground state's own method, give the speeds and the Debye temperature. Cahill's model gives the conductivity of a glass, and Slack's formula a rough one for the crystal, with no scattering calculated and the anharmonicity guessed from Poisson's ratio. In our test on 51 measured crystals, with r²SCAN's elastic constants, Slack's was typically off by a factor of 2.6, either way. The ground state's own program gives the stresses. Our own scripts fit the elastic constants to them, and apply the published formulas."}, "values": {"longitudinal_sound_speed_of_a_polycrystal_in_km/s": 5.08, "shear_sound_speed_of_a_polycrystal_in_km/s": 2.93, "Debye_mean_of_the_sound_speeds_in_km/s": 3.23, "highest_sound_speed_in_any_direction_in_km/s": 5.5, "lowest_sound_speed_in_any_direction_in_km/s": 2.63, "acoustic_impedance_of_a_polycrystal_in_MRayl": 54.7, "Debye_temperature_from_the_elastic_constants_in_K": 369, "least_lattice_thermal_conductivity_at_300_K_by_Cahill's_model_in_W/(m_K)": 0.81, "lattice_thermal_conductivity_at_300_K_by_Slack's_formula_in_W/(m_K)": 13.6}, "structure": {"cell": {"a": 5.972}, "sites": [["Pt", "4a", 0, 0, 0], ["As", "8c", 0.3832, 0.3832, 0.3832]], "relaxed_in": "AM05", "starting_structure": "a measured one from the Crystallography Open Database"}, "notes_on_the_results": {"notes": ["Sound, from the elastic constants by VASP's AM05: in a polycrystal 5.08 km/s lengthwise and 2.93 in shear, from a bulk modulus of 155 GPa, a shear modulus of 92.5 GPa and a density of 10.76 g/cm³. Its acoustic impedance is 54.7 MRayl.", "The three waves' speeds in km/s are 5.50, 2.63 and 2.63 along a. Over all directions they range from 2.63 to 5.50.", "Debye temperature: 369 K, from a mean speed of 3.23 km/s, which is over the single crystal's directions and weights the slowest waves most.", "Cahill's model gives 0.81 W/(m K) at 300 K for the conductivity that its lattice would have as a glass, which is roughly the least that it could have.", "Slack's formula gives 14 W/(m K) at 300 K, for 12 atoms in the primitive cell and a Grüneisen parameter of 1.50, which is only guessed from Poisson's ratio, 0.25. No scattering of phonons was calculated."]}, "run_times": {"this_calculation": ["The learned potential PET-OMat, finite-difference Hessian to precondition DFT's relaxation, 2 runs (12 atoms): 11 to 12 s each on 4 vCPUs (AMD EPYC).", "VASP, AM05 relaxation in a fixed cell for the elastic constants, 2 runs (12 atoms, 10×10×10 k-mesh, 3 steps): 24 to 26 min each on 16 vCPUs (AMD EPYC).", "Together these used 13 vCPU-hours."]}}